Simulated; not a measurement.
{"series": "Core levels after a step on several surfaces: first WF₆ binds at X–H and loses F as HF; and in this step H₂O replaces the grafted group's F with OH, releasing HF", "what_changes": "the surface", "about": "These values are gathered from the members' own records, and the series may have further members that aren't given here. A pair of members is compared in the methods that have both. The methods disagree on it if two put it in opposite orders, each by more than any stated margin, and it's otherwise too close to tell if one is within that margin. Signs are counted likewise. A percentage is null where the mean size is within the margin. Agreement between methods doesn't show that they're right.", "quantities": [{"quantity": "W 4f7/2 binding energy from the clean face's vacuum level, in eV", "methods_and_checks": ["Plane-wave PAW DFT in VASP 6.6.1, as the difference of total energies with and without a core hole, corrected on a surface for the hole's periodic images. Each functional takes the same structure, which r²SCAN+rVV10 in our DFT code relaxed, mostly from a learned potential's proposal. Each element's binding energies are tied to one measured line, so the functionals' agreement on their size shows little, and it's their changes between members that test them. The runs have a frozen core, and on our test molecules r²SCAN's 2p shifts of Al, Si, P and S were on average 6 to 7% larger than all-electron PySCF's, by up to 0.6 eV, and some metals' were off by as large a share or more. A small shift whose initial- and final-state parts nearly cancel can be off by a larger one. A member with unlike atoms of an element gives the sort that its note names. Unless the quantity names an element, that atom can be of another element from one member to the next, as the one that binds comes first. Outside metals each face has its own zero, its vacuum level, so a change of binding energy between faces includes that of their potentials, and spectra wouldn't show it as it stands. Members can differ in their site and coverage, and their own records have the known errors."], "members": [{"member": "amorphous InGaZnO₄ with 6.9 OH per nm²", "note": "4f7/2 of W in F4HOW, bonded to 4 F and O, and to 2 O of the surface; its own record has a doubt; its sort is unchecked against measurements. Its energy was slow to settle, probably as electrons drifted into a level that the hole pulls down, so every functional's value may include some or all of that transfer. Its values, but for PBEsol's, are from a second start, which stops sooner, with less transfer of electrons, and where a transfer is real the first may be the better.", "r²SCAN": 41.8, "HSE06": 42.31, "PBEsol": 41.12}, {"member": "α-cristobalite SiO₂(101) with 4.9 single silanols per nm²", "note": "4f7/2 of W in F4HOW, bonded to O and 4 F, and to O of the surface; its own record has a doubt; its sort is unchecked against measurements. Its energy was slow to settle, probably as electrons drifted into a level that the hole pulls down, so every functional's value may include some or all of that transfer.", "r²SCAN": 43.27, "HSE06": 43.83, "PBEsol": 42.65}], "agreement": {"margin": 0.1, "all methods": {"on_each_member's_sign": {"agree": 2, "disagree": 0}, "on_each_pair's_order": {"agree": 1, "disagree": 0}}, "HSE06 against r²SCAN": {"on_each_member's_sign": {"agree": 2, "disagree": 0}, "on_each_pair's_order": {"agree": 1, "disagree": 0}, "mean_difference": 0.535, "mean_absolute_difference_as_percent_of_the_mean_size": 1.3, "mean_absolute_difference_in_changes_between_members_as_percent_of_their_mean_size": 3.4}, "PBEsol against r²SCAN": {"on_each_member's_sign": {"agree": 2, "disagree": 0}, "on_each_pair's_order": {"agree": 1, "disagree": 0}, "mean_difference": -0.65, "mean_absolute_difference_as_percent_of_the_mean_size": 1.5, "mean_absolute_difference_in_changes_between_members_as_percent_of_their_mean_size": 4.1}}}, {"quantity": "O 1s binding energy from the clean face's vacuum level, in eV", "methods_and_checks": ["Plane-wave PAW DFT in VASP 6.6.1, as the difference of total energies with and without a core hole, corrected on a surface for the hole's periodic images. Each functional takes the same structure, which r²SCAN+rVV10 in our DFT code relaxed, mostly from a learned potential's proposal. Each element's binding energies are tied to one measured line, so the functionals' agreement on their size shows little, and it's their changes between members that test them. The runs have a frozen core, and on our test molecules r²SCAN's 2p shifts of Al, Si, P and S were on average 6 to 7% larger than all-electron PySCF's, by up to 0.6 eV, and some metals' were off by as large a share or more. A small shift whose initial- and final-state parts nearly cancel can be off by a larger one. A member with unlike atoms of an element gives the sort that its note names. Unless the quantity names an element, that atom can be of another element from one member to the next, as the one that binds comes first. Outside metals each face has its own zero, its vacuum level, so a change of binding energy between faces includes that of their potentials, and spectra wouldn't show it as it stands. Members can differ in their site and coverage, and their own records have the known errors."], "members": [{"member": "amorphous InGaZnO₄ with 6.9 OH per nm²", "note": "1s of O in F4HOW, bonded to H and W, and to Ga of the surface; its sort is unchecked against measurements", "r²SCAN": 537.72, "HSE06": 537.82, "PBEsol": 537.64}, {"member": "α-cristobalite SiO₂(101) with 4.9 single silanols per nm²", "note": "1s of O in F4HOW, bonded to H and W; its sort is unchecked against measurements", "r²SCAN": 538.36, "HSE06": 538.43, "PBEsol": 538.3}], "agreement": {"margin": 0.1, "all methods": {"on_each_member's_sign": {"agree": 2, "disagree": 0}, "on_each_pair's_order": {"agree": 1, "disagree": 0}}, "HSE06 against r²SCAN": {"on_each_member's_sign": {"agree": 2, "disagree": 0}, "on_each_pair's_order": {"agree": 1, "disagree": 0}, "mean_difference": 0.085, "mean_absolute_difference_as_percent_of_the_mean_size": 0.0, "mean_absolute_difference_in_changes_between_members_as_percent_of_their_mean_size": 4.7}, "PBEsol against r²SCAN": {"on_each_member's_sign": {"agree": 2, "disagree": 0}, "on_each_pair's_order": {"agree": 1, "disagree": 0}, "mean_difference": -0.07, "mean_absolute_difference_as_percent_of_the_mean_size": 0.0, "mean_absolute_difference_in_changes_between_members_as_percent_of_their_mean_size": 3.1}}}, {"quantity": "F 1s binding energy from the clean face's vacuum level, in eV", "methods_and_checks": ["Plane-wave PAW DFT in VASP 6.6.1, as the difference of total energies with and without a core hole, corrected on a surface for the hole's periodic images. Each functional takes the same structure, which r²SCAN+rVV10 in our DFT code relaxed, mostly from a learned potential's proposal. Each element's binding energies are tied to one measured line, so the functionals' agreement on their size shows little, and it's their changes between members that test them. The runs have a frozen core, and on our test molecules r²SCAN's 2p shifts of Al, Si, P and S were on average 6 to 7% larger than all-electron PySCF's, by up to 0.6 eV, and some metals' were off by as large a share or more. A small shift whose initial- and final-state parts nearly cancel can be off by a larger one. A member with unlike atoms of an element gives the sort that its note names. Unless the quantity names an element, that atom can be of another element from one member to the next, as the one that binds comes first. Outside metals each face has its own zero, its vacuum level, so a change of binding energy between faces includes that of their potentials, and spectra wouldn't show it as it stands. Members can differ in their site and coverage, and their own records have the known errors."], "members": [{"member": "amorphous InGaZnO₄ with 6.9 OH per nm²", "note": "1s of F in F4HOW, bonded to W; its sort is unchecked against measurements", "r²SCAN": 689.88, "HSE06": 689.95, "PBEsol": 689.83}, {"member": "α-cristobalite SiO₂(101) with 4.9 single silanols per nm²", "note": "1s of F in F4HOW, bonded to W; its own record has a doubt; its sort is unchecked against measurements. Its energy was slow to settle, probably as electrons drifted into a level that the hole pulls down, so every functional's value may include some or all of that transfer.", "r²SCAN": 691.31, "HSE06": 691.37, "PBEsol": 691.26}], "agreement": {"margin": 0.1, "all methods": {"on_each_member's_sign": {"agree": 2, "disagree": 0}, "on_each_pair's_order": {"agree": 1, "disagree": 0}}, "HSE06 against r²SCAN": {"on_each_member's_sign": {"agree": 2, "disagree": 0}, "on_each_pair's_order": {"agree": 1, "disagree": 0}, "mean_difference": 0.065, "mean_absolute_difference_as_percent_of_the_mean_size": 0.0, "mean_absolute_difference_in_changes_between_members_as_percent_of_their_mean_size": 0.7}, "PBEsol against r²SCAN": {"on_each_member's_sign": {"agree": 2, "disagree": 0}, "on_each_pair's_order": {"agree": 1, "disagree": 0}, "mean_difference": -0.05, "mean_absolute_difference_as_percent_of_the_mean_size": 0.0, "mean_absolute_difference_in_changes_between_members_as_percent_of_their_mean_size": 0.0}}}, {"quantity": "shift from the substrate's own line, of a surface atom that the species has changed, in eV", "methods_and_checks": ["Plane-wave PAW DFT in VASP 6.6.1, as the difference of total energies with and without a core hole, corrected on a surface for the hole's periodic images. Each functional takes the same structure, which r²SCAN+rVV10 in our DFT code relaxed, mostly from a learned potential's proposal. Each element's binding energies are tied to one measured line, so the functionals' agreement on their size shows little, and it's their changes between members that test them. The runs have a frozen core, and on our test molecules r²SCAN's 2p shifts of Al, Si, P and S were on average 6 to 7% larger than all-electron PySCF's, by up to 0.6 eV, and some metals' were off by as large a share or more. A small shift whose initial- and final-state parts nearly cancel can be off by a larger one. A member with unlike atoms of an element gives the sort that its note names. Unless the quantity names an element, that atom can be of another element from one member to the next, as the one that binds comes first. Outside metals each face has its own zero, its vacuum level, so a change of binding energy between faces includes that of their potentials, and spectra wouldn't show it as it stands. Members can differ in their site and coverage, and their own records have the known errors."], "members": [{"member": "amorphous InGaZnO₄ with 6.9 OH per nm²", "note": "1s of surface O bonded to Ga, and to W of the species; its sort is unchecked against measurements", "r²SCAN": 1.96, "HSE06": 2.1, "PBEsol": 1.81}, {"member": "α-cristobalite SiO₂(101) with 4.9 single silanols per nm²", "note": "1s of surface O bonded to Si, and to W of the species; its sort is unchecked against measurements", "r²SCAN": -0.06, "HSE06": 0.01, "PBEsol": -0.04}], "agreement": {"margin": 0.1, "all methods": {"on_each_member's_sign": {"agree": 1, "disagree": 0, "too_close_to_tell": 1}, "on_each_pair's_order": {"agree": 1, "disagree": 0}}, "HSE06 against r²SCAN": {"on_each_member's_sign": {"agree": 1, "disagree": 0, "too_close_to_tell": 1}, "on_each_pair's_order": {"agree": 1, "disagree": 0}, "mean_difference": 0.105, "mean_absolute_difference_as_percent_of_the_mean_size": 10.4, "mean_absolute_difference_in_changes_between_members_as_percent_of_their_mean_size": 3.5}, "PBEsol against r²SCAN": {"on_each_member's_sign": {"agree": 1, "disagree": 0, "too_close_to_tell": 1}, "on_each_pair's_order": {"agree": 1, "disagree": 0}, "mean_difference": -0.065, "mean_absolute_difference_as_percent_of_the_mean_size": 8.4, "mean_absolute_difference_in_changes_between_members_as_percent_of_their_mean_size": 8.4}}}]}